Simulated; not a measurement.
{"step": "SiF2N(CH3)2* → SiFN(CH3)2* + F*", "face": "TaSi₂(10-12)", "about": "Part of a network of reactions for the thermal atomic layer deposition of TaSi2 on itself. The slab was cut from the crystal at rev-vdW-DF2's lattice (a = 4.800, c = 6.586 Å), and is 7.6 Å thick, with its lowest 52% of atoms held and Si outermost. In rev-vdW-DF2 it had the lowest surface energy of 24 endings of 6 low-index faces that aren't polar, each in its smallest cell, at chemical potentials midway between those of the film's equilibria with its two neighbouring solids. In rev-vdW-DF2's tests of this slab with Cl, CO and an adatom, a finer k-mesh than the energies' moved an energy of adsorption by up to 0.009 eV (0.6%), a wider cell (where the site was the same) by 0.01 eV (0.7%), and more held layers by 0.06 eV (3.8%), where the percentages are of those energies' mean size.", "method": "Plane-wave PAW DFT in our DFT code. rev-vdW-DF2 made the structures and vibrations, from starts that learned potentials proposed, and r²SCAN+rVV10, optB88-vdW and RPBE are single points on those structures. optB88-vdW is close kin to rev-vdW-DF2, so their agreement shows little, and RPBE has no dispersion, so it binds large fragments too weakly. A star marks what is adsorbed. Each fragment is alone in its cell on a clean face, where a film that grows is crowded and rough. Energies are electronic, with no zero-point energy unless they say so. The slab is Ta27Si60, with its lowest 45 atoms held, in a cell of 1.53 nm² by 25 Å, with a dipole correction. Its k-mesh is 2×2 shifted for structures and 3×3 shifted for energies, which are extrapolated from a Gaussian smearing of 0.2 eV. Each energy had a search for lower electronic states. rev-vdW-DF2's also tested for a magnet, and the other methods have spin only where it found one. Wavenumbers are with the slab held still, so by the reduced mass the stretch of a bond to one of its atoms is too low, by up to about half where that atom is much the lighter. Reactants and products are each at their lowest found, and apart, from runs that aren't among those timed here. Atoms count as bonded within 1.22 times the sum of their covalent radii plus 0.1 Å, and hollows of different stacking aren't told apart.", "search": "The learned potential PET-MAD began 18 scans and 40 guesses with the bonds half made, and refined the lowest, which it also tried at 24 other places. Another learned potential climbed from 32 copies of the lowest tops. DFT tried 4 of the lowest paths, and a lower one may exist. Moves between sites and conformers are taken to be faster than the step. One calculator jumped between all these structures, which is the likely cause of any warning on its trajectory's energy.", "known_errors": ["Against 15 barriers of small molecules on Ru, Rh, Ir and NiAl, derived from measurements (three are those of functionals that match molecular beams, one of them RPBE), the mean absolute error was 0.41 eV (46% of the mean size) in rev-vdW-DF2, 0.50 (55%) in r²SCAN+rVV10, 0.35 (39%) in optB88-vdW and 0.16 (18%) in RPBE. On average rev-vdW-DF2 put the 7 from the gas 0.56 eV (77%) too low, the 5 splittings on the surface 0.29 eV (31%) too low and the 3 recombinations 0.28 eV (22%) too high. In rev-vdW-DF2, 29 differences between them of over 0.2 eV (0.87 on average) were 58% off, and 86% had the right sign. So rev-vdW-DF2 missed our pass mark (0.2 eV and 25%, with differences under 50% off and 85% right in sign). RPBE met it. Trends between faces are barely tested. No measured case had a halogen, a precursor or a large ligand, or was on Mo or a silicide.", "A random 162 steps were searched again on PET-MAD alone, about three times as hard and from another seed. In rev-vdW-DF2 its top was over 0.1 eV lower (about 14% of a typical barrier) in 24, and that much higher in 11. Only 10 of the lower ones were converged saddles that lead to the products, and those were at most 0.5 eV lower.", "As a test of the program alone, VASP made r²SCAN+rVV10 single points on the same structures for 1099 steps of smaller fragments without spin. Its barriers differed from our DFT code's by a mean 0.004 eV (0.6% of their mean size), and by at most 0.03."], "outcome": "The top is a saddle that was converged on DFT's forces, with a negative curvature along its mode. DFT relaxations from its two sides gave the structures before and after it. Those could stop at 0.05 eV/Å, so either may be a shelf and no true minimum.", "top_above_the_reactants_eV": {"rev-vdW-DF2": 1.14, "r²SCAN+rVV10": 1.3, "optB88-vdW": 1.16, "RPBE": 1.15, "range": "0.16 eV, 13% of their mean size (0.16 eV without RPBE)"}, "reaction_energy_eV": {"rev-vdW-DF2": 0.55, "r²SCAN+rVV10": 0.68, "optB88-vdW": 0.64, "RPBE": 0.57, "range": "0.13 eV, 21% of their mean size (0.13 eV without RPBE)", "signs": "agree"}, "rates": {"about": "By transition-state theory, at kT/h over the highest in free energy of the top and the two sides, with no tunnelling, diffusion or count of equivalent paths. Where two fragments meet, a constant is per site, and is to be multiplied by both coverages. The adsorbate's atoms vibrate harmonically on a rigid slab, with imaginary modes and those under 50 cm⁻¹ raised to that, which understates the entropy of what is loosely bound.", "°C": [200, 300, 400], "forward": {"rev-vdW-DF2_zero_point_change_to_the_top_eV": -0.04, "rev-vdW-DF2_prefactor_over_the_top_at_300_°C_per_s": "6.2e+12", "log10_rate_constant_per_s": {"rev-vdW-DF2": [1.1, 3.2, 4.6], "r²SCAN+rVV10": [-0.6, 1.8, 3.4], "optB88-vdW": [0.9, 3.0, 4.5], "RPBE": [0.9, 3.0, 4.5], "range": [1.7, 1.4, 1.2], "range_without_RPBE": [1.7, 1.4, 1.2]}}, "backward": {"rev-vdW-DF2_zero_point_change_to_the_top_eV": -0.01, "rev-vdW-DF2_prefactor_over_the_top_at_300_°C_per_s": "6.9e+12", "log10_rate_constant_per_s": {"rev-vdW-DF2": [6.7, 7.8, 8.6], "r²SCAN+rVV10": [6.4, 7.5, 8.3], "optB88-vdW": [7.4, 8.4, 9.1], "RPBE": [6.8, 7.9, 8.6], "range": [1.0, 0.9, 0.8], "range_without_RPBE": [1.0, 0.9, 0.8]}}}, "in_rev-vdW-DF2": {"apart": {"SiF2N(CH3)2*": "N to 1 Si; Si to 1 Si and 1 Ta", "SiFN(CH3)2*": "N to 1 Si; Si to 1 Si and 2 Ta", "F*": "F to 1 Si"}, "along_the_path": {"before": {"eV_against_the_top_on_the_structures_mesh": -0.63, "parting_Si10–F11_Å": 1.62, "bonded": "N to 1 Si; Si to 1 Si and 1 Ta"}, "top": {"eV_against_the_top_on_the_structures_mesh": 0.0, "parting_Si10–F11_Å": 2.48, "bonded": "N to 1 Si; Si to 1 Si and 1 Ta; F to 1 Si"}, "after": {"eV_against_the_top_on_the_structures_mesh": -0.42, "parting_Si10–F11_Å": 4.12, "bonded": "N to 1 Si; Si to 1 Si and 2 Ta; F to 1 Si"}}, "at_the_top": {"bonds_to_the_slab_Å": {"N5–Si(s)": [2.03], "Si10–Ta(s)": [2.45], "Si10–Si(s)": [2.66], "F11–Si(s)": [1.7]}, "own_bonds_Å": {"C1–N5": 1.49, "N5–C6": 1.49, "N5–Si10": 1.86, "Si10–F12": 1.61}, "bader_charge_e": -1.1, "bader_charges_e": {"C1": 0.29, "N5": -1.5, "C6": 0.27, "Si10": 1.4, "F11": -0.89, "F12": -0.85}, "work_function_eV": {"clean": 4.94, "with_it": 4.36}, "d_band_centre_of_the_bonded_atoms_when_clean_eV": 0.61, "largest_move_of_a_slab_atom_Å": 0.12, "wavenumbers_cm-1": "62i 73 87 96 135 160 167 186 193 218 236 275 317 388 462 500 547 835 871 1002 1072 1092 1141 1206 1384 1411 1420 1431 1442 1449 2917 2938 2992 3004 3007 3068", "structure_Å": "C1 0.00 0.00 2.71; H2 -0.55 0.23 3.64; H3 1.01 -0.36 2.96; H4 0.09 0.91 2.11; N5 -0.71 -1.07 1.95; C6 -0.64 -2.33 2.73; H7 -1.09 -2.18 3.72; H8 0.41 -2.64 2.84; H9 -1.19 -3.13 2.21; Si10 -2.39 -0.74 1.23; F11 -1.94 1.70 1.31; F12 -3.28 -0.58 2.57; Si(s) -0.10 -1.33 0.04; Ta(s) -2.47 -0.84 -1.21; Si(s) -1.66 1.76 -0.36"}}, "run_times": ["a search for a fragment's poses with the learned potential PET-MAD (99 atoms): 1,061 s on 16 vCPUs (Intel Xeon).", "a search for a step's saddles with the learned potential PET-MAD (99 atoms): 458 s on 16 vCPUs (AMD EPYC).", "rev-vdW-DF2 search for a saddle and its ends in our DFT code, with the learned potential PET-MAD choosing the steps, 2 runs (99 atoms): 1,050 to 2,066 s each on 16 vCPUs (AMD EPYC, Intel Xeon).", "rev-vdW-DF2 relaxation of a slab in our DFT code (87 atoms): 36 s on 16 vCPUs (AMD EPYC).", "rev-vdW-DF2 single point on a slab in our DFT code, with a search for lower electronic states, 3 runs (87 to 99 atoms): 24 to 681 s each on 16 vCPUs (AMD EPYC).", "r²SCAN+rVV10 single point on a slab in our DFT code, with a search for lower electronic states, 2 runs (87 to 99 atoms): 135 to 311 s each on 16 vCPUs (AMD EPYC, Intel Xeon).", "optB88-vdW single point on a slab in our DFT code, with a search for lower electronic states, 2 runs (87 to 99 atoms): 43 to 210 s each on 16 vCPUs (AMD EPYC).", "RPBE single point on a slab in our DFT code, with a search for lower electronic states, 2 runs (87 to 99 atoms): 48 to 78 s each on 16 vCPUs (AMD EPYC).", "searches for saddles and their ends with a learned potential, and not DFT (99 atoms): 20 s on one shared H100.", "rev-vdW-DF2 force constants of an adsorbate by finite differences in our DFT code, 2 runs (99 atoms): 838 to 2,034 s each on 16 vCPUs (AMD EPYC, Intel Xeon)."]}